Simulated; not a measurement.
{"formula": "Zr5Co4Ni", "space_group": "P4/mmm", "property": "altermagnetism and spin splitting", "method": {"name": "r²SCAN", "program": "dft", "known_error": "Its classing of a given order agreed with a second analysis for all 137 antiferromagnets in our tests, so it is as sure as the calculated order and structure."}, "notes": ["The remaining notes are on the crystal's structure and ground state.", "r²SCAN puts the magnetic metals Cr, Fe and Co too low in energy beside many of their compounds, so one that has been made can seem unstable, most of all where that element is among its competing phases.", "r²SCAN can give a metal moments that are too large, or that the real one lacks, and can choose the wrong order."], "structure": {"cell": {"a": 3.208, "c": 16.02}, "sites": [["Zr", "1a", 0, 0, 0], ["Zr", "2g", 0, 0, 0.1999], ["Zr", "2g", 0, 0, 0.4003], ["Co", "2h", 0.5, 0.5, 0.0998], ["Co", "2h", 0.5, 0.5, 0.3006], ["Ni", "1d", 0.5, 0.5, 0.5]], "relaxed_in": "r²SCAN", "starting_structure": "a calculated one from the Materials Project"}, "values": {"is_altermagnet": false, "largest_spin_moment_within_a_sphere_μB": 1.54}, "ground_state": {"method": "r²SCAN", "program": "dft", "energy_above_hull_meV_per_atom": 32, "magnetic_order": "antiferromagnetic"}, "notes_on_the_results": {"notes": ["In the calculated order, spins are parallel out to 5.56 Å, and opposed in all of the Co2–Co2 pairs at 6.39 Å and in none of the Co1–Co2 pairs at 6.42 Å. An element's sites are numbered as they come in the structure. The real crystal's pattern can be another.", "It isn't an altermagnet, since a translation takes one spin's atoms to the other's, which makes the two spins' bands the same at every k-point. None of the orders that were searched is one."]}}